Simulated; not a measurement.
{"series": "Scattering at Ru(10-11), ending in Ru that lies 0.34 Å above the next layer, with one point defect in a cell", "what_changes": "the defect", "about": "These values are gathered from the members' own records, and the series may have further members that aren't given here. A pair of members is compared in the methods that have both. The methods disagree on it if two put it in opposite orders, each by more than any stated margin, and it's otherwise too close to tell if one is within that margin. Signs are counted likewise. A percentage is null where the mean size is within the margin. Agreement between methods doesn't show that they're right.", "quantities": [{"quantity": "drift_lost", "methods_and_checks": ["Plane-wave PAW DFT in the DFT code gave the probabilities with which the face reflects each Bloch state at the Fermi level of a half-infinite crystal into each other one. Boltzmann's equation then gave what that costs a current along the face, with the crystal's own band velocities and one mean free path for all states. Nothing is fitted. Structures were relaxed in r²SCAN (with rVV10 under a sheet), in cells about 1 nm wide, but for steps and ordered layers. A learned potential first relaxed any defects and roughness, and annealed or melted any cover that was laid at random, which may have ordered. All methods share those structures. Faces and their endings were chosen by their geometry, and not by their energies. drift_lost is 0 for a face that keeps every electron's velocity along it, and 1 for a diffuse one, and it passes 1 where electrons are turned back. One minus it is the specularity that gives a thick film the same resistivity under Fuchs' boundary condition on this crystal's own Fermi surface. That isn't the one that the free-electron formula would fit, nor the share that keeps its wavevector. The added resistivity times the thickness is for one such face on a film that is much thicker than the mean free path, and doesn't depend on that path. Both are means over the current's directions in the face, unless one is named. A point defect's cross-section is the rise in drift_lost over the flat bare face's, times the area for each defect. The atoms are frozen. Left out are roughness on scales beyond the cell, any conduction by surface states or by a covering layer itself, collisions while an electron lingers at the face, and a thin film's own quantised bands. This method missed its lab check. The main method differed from 14 measured rises in resistivity of thin single-crystal films, of 6 elemental metals, by a factor of 1.8 on average (all too low), with a guessed roughness or cover and the other face diffuse. In the one magnet it was over fourfold too low. It differed from 12 measured effects of covering or roughening a face by a factor of 2.0 on average, and on differences between one metal's covers did hardly better than predicting none. Nearly all of those measurements are from one laboratory. No compound has a firm check. Earlier calculations of scattering at faces missed too. For adsorbates in eight small cells, a cutoff of 570 eV, a thicker slab and a denser self-consistent mesh each moved drift_lost by at most 1.5%, four times the summed k-points by at most 3% (but one bare face's by 7%), and a deeper and finer relaxation by at most 6%. Cells 1.5 times as wide moved it by at most 3% for four rough faces and by +13% for an oxidised one, and raised four lone adsorbates' cross-sections by 0 to 23%. A smearing of 0.2 eV can itself change a face's reflections. Quantum wave packets, in tight-binding models fitted to DFT, were run on wide unrelaxed films 4 to 10 nm thick, with a lifetime of 15 fs. Their rise over the bulk's resistivity was the following multiple of this model's for the same finite film: 1.07 to 1.4 for rough Cu(111) and Cu(100), 1.4 to 1.6 for rough Rh(111), 1.6 to 2.4 for rough Mo(100), 0.8 to 0.9 for flat Cu(111), 1.2 to 1.3 for flat Rh(111), and 1.6 to 1.9 for flat Mo(100). On flat Cu(100) they gave a rise of 2 to 4%, where this model gives under 0.5%."], "members": [{"member": "flat and bare", "r²SCAN": 0.522, "PBEsol": 0.519, "LAK": 0.525}, {"member": "one adsorbed C in the cell", "note": "It has one in each 105 Å².", "r²SCAN": 0.636, "PBEsol": 0.635, "LAK": 0.642}, {"member": "one adsorbed Cl in the cell", "note": "It has one in each 105 Å².", "r²SCAN": 0.632, "PBEsol": 0.633, "LAK": 0.635}, {"member": "one adsorbed F in the cell", "note": "It has one in each 105 Å².", "r²SCAN": 0.616, "PBEsol": 0.614, "LAK": 0.62}, {"member": "one adsorbed H in the cell", "note": "It has one in each 105 Å².", "r²SCAN": 0.559, "PBEsol": 0.556, "LAK": 0.564}, {"member": "one adsorbed N in the cell", "note": "It has one in each 105 Å².", "r²SCAN": 0.675, "PBEsol": 0.676, "LAK": 0.678}, {"member": "one adsorbed O in the cell", "note": "It has one in each 105 Å².", "r²SCAN": 0.66, "PBEsol": 0.661, "LAK": 0.665}], "agreement": {"margin": 0.02, "all methods": {"on_each_member's_sign": {"agree": 7, "disagree": 0}, "on_each_pair's_order": {"agree": 17, "disagree": 0, "too_close_to_tell": 4}}, "PBEsol against r²SCAN": {"on_each_member's_sign": {"agree": 7, "disagree": 0}, "on_each_pair's_order": {"agree": 17, "disagree": 0, "too_close_to_tell": 4}, "mean_difference": -0.000857, "mean_absolute_difference_as_percent_of_the_mean_size": 0.3, "mean_absolute_difference_in_changes_between_members_as_percent_of_their_mean_size": 3.4}, "LAK against r²SCAN": {"on_each_member's_sign": {"agree": 7, "disagree": 0}, "on_each_pair's_order": {"agree": 17, "disagree": 0, "too_close_to_tell": 4}, "mean_difference": 0.00414, "mean_absolute_difference_as_percent_of_the_mean_size": 0.7, "mean_absolute_difference_in_changes_between_members_as_percent_of_their_mean_size": 2.2}}}]}